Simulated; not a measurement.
{"formula": "AgMnSnS4", "space_group": "Imma", "property": "magnetic ground state among collinear orders", "method": {"name": "r²SCAN", "program": "dft", "known_error": "On insulators without a U in our tests, it told rightly whether a magnet has a net moment or is an antiferromagnet in 124 of 135, missed measured ordered moments by 0.4 μB on average, and gave an order to 9 of 22 that really have none. Its competing phases and elements may have used one too. Put on one zero, their energies agreed within 0.13 meV per atom in nine of ten, but about one magnetic run in fifty ended in another state."}, "notes": ["The moments are spins alone, and a site's is that within a sphere whose radius is about 0.4 of its atom's shortest bond.", "The values with spin–orbit coupling rest on a further run, with no atom moved and the spins started along c. All the others leave it out."], "caution": "Some of these results are doubtful; see the notes after them.", "structure": {"cell": {"a": 7.153, "b": 7.399, "c": 11.099}, "sites": [["Ag", "4e", 0, 0.25, 0.6473], ["Mn", "4c", 0.25, 0.25, 0.25], ["Sn", "4a", 0, 0, 0], ["S", "8h", 0, 0.0335, 0.2354], ["S", "8i", 0.244, 0.25, 0.0084]], "relaxed_in": "r²SCAN", "starting_structure": "a calculated one from the Alexandria database"}, "values": {"magnetic_order": "antiferromagnetic", "kind_of_order_is_decided_in_this_method": true, "net_moment_μB_per_formula_unit": 0.0, "site_moments_μB": {"Mn": [3.72, -3.72]}, "with_spin_orbit": {"sizes_of_spin_moments_μB": {"Mn": 3.72}}, "without_it_on_the_same_k_points": {"sizes_of_spin_moments_μB": {"Mn": 3.72}}, "list_of_orders": [{"order": "the ground state's order (spins opposed in all of the Mn–Mn pairs at 3.58 Å, all at 6.69 Å and none at 7.38 Å)", "energy_meV_per_magnetic_atom": -16.2}, {"order": "spins opposed in all of the Mn–Mn pairs at 3.58 Å, half at 6.69 Å and all at 7.38 Å", "energy_meV_per_magnetic_atom": -3.8}, {"order": "parallel spins", "energy_meV_per_magnetic_atom": 0}, {"order": "spins opposed in half of the Mn–Mn pairs at 3.58 Å, all at 6.69 Å and none at 7.38 Å", "energy_meV_per_magnetic_atom": 3.8}]}, "ground_state": {"method": "r²SCAN", "program": "dft", "energy_above_hull_meV_per_atom": 0}, "notes_on_the_results": {"notes": ["By their coarse meshes of k-points, the list's energies can be several meV off.", "Spins are opposed in all of the Mn–Mn pairs at 3.58 Å. The spins form alternating (101) layers, 3.0 Å apart.", "This is the lowest state found from nine collinear starts. The list's distances and energies, per Mn, are from rougher runs with fewer k-points, on the structure relaxed from parallel spins. With the two compared states relaxed and with the full k-points, this state lies 16.9 meV per Mn below parallel spins. The list leaves out further states, from +5.7 up.", "Calculated moments can open a gap as narrow as this crystal's in one that is really a metal, as r²SCAN's do in TaSe₂, though a real gap may also be wider."]}}